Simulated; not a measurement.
{"material": "amorphous Hf₆₈Si₃₂ oxynitride with 22% N", "nominal_atomic_percent": {"Hf": 24.27, "N": 14.15, "O": 50.16, "Si": 11.42}, "how_its_cells_were_made": "The learned potential PET-MAD-S 1.6 cooled 6 melts of about 99 atoms (starting temperature 4200 to 4500 K) at 92 to 98 K/ps, with its pressure corrected to DFT's, to 45% of their starting temperature, and then to 300 K in a few ps. VASP, in r²SCAN+rVV10 without spin, then relaxed each glass's atoms and volume at 0 K. Springs kept the hot anions from pairing. So fast a quench leaves more disorder than a real glass has, and the composition may really crystallise or unmix.", "cell": "Number 3 of 6. One cell's values scatter about the glass's.", "atoms_in_the_cell": {"Hf": 24, "N": 14, "O": 49, "Si": 11}, "structure": {"method": "A learned potential's quench, last relaxed in r²SCAN+rVV10 by our DFT code.", "cubic_cell_side_angstrom": 10.554, "positions_angstrom": {"Hf": [[3.01, 10.04, 5.56], [7.07, 0.07, 10.55], [2.6, 3.76, 9.7], [0.65, 5.79, 1.25], [7.63, 6.09, 1.56], [6.32, 3.19, 0.96], [3.03, 6.24, 7.27], [7.31, 6.66, 4.77], [10.19, 8.42, 10.25], [3.87, 4.67, 2.07], [9.82, 2.78, 0.58], [4.28, 0.47, 2.49], [2.94, 8.68, 10.08], [6.2, 3.17, 4.37], [4.78, 1.18, 8.59], [5.39, 8.11, 1.63], [0.07, 2.91, 6.51], [1.64, 5.02, 4.44], [8.47, 8.57, 7.19], [1.34, 1.99, 3.16], [9.07, 5.24, 9.24], [8.6, 0.72, 5.0], [1.9, 8.52, 2.76], [5.66, 6.57, 9.28]], "N": [[10.46, 3.75, 2.42], [10.22, 4.54, 5.03], [6.63, 8.0, 7.97], [3.83, 7.94, 8.23], [8.9, 6.97, 6.01], [2.85, 8.25, 4.56], [3.47, 2.6, 8.09], [1.17, 2.35, 10.23], [4.89, 10.25, 6.85], [1.39, 7.56, 0.35], [4.76, 5.27, 7.85], [8.32, 5.49, 3.39], [7.42, 9.51, 5.6], [2.64, 3.61, 3.3]], "O": [[9.86, 10.07, 6.11], [10.47, 1.11, 1.82], [4.28, 7.28, 0.14], [2.25, 0.01, 3.59], [5.75, 1.66, 10.26], [5.41, 7.32, 5.18], [8.23, 2.86, 3.99], [7.2, 5.22, 8.43], [4.26, 3.45, 0.5], [5.37, 9.78, 9.41], [9.97, 4.76, 7.48], [4.85, 10.18, 4.27], [1.77, 9.65, 7.07], [7.55, 0.64, 8.58], [1.1, 6.37, 6.18], [8.68, 2.15, 6.64], [10.02, 9.54, 8.49], [3.42, 5.74, 5.19], [0.06, 4.57, 10.29], [0.54, 1.35, 7.63], [9.37, 7.19, 8.8], [6.42, 2.86, 7.78], [8.19, 4.27, 0.65], [6.79, 7.46, 2.9], [9.38, 6.73, 0.75], [1.98, 3.77, 6.2], [1.16, 10.02, 10.52], [8.85, 2.98, 9.09], [6.75, 4.77, 5.79], [4.15, 6.7, 2.82], [2.44, 5.1, 0.77], [5.53, 2.0, 2.65], [6.85, 7.73, 0.31], [3.21, 0.34, 9.67], [5.85, 10.09, 1.56], [2.81, 1.47, 5.57], [5.84, 4.38, 2.76], [8.91, 9.79, 0.65], [0.01, 9.08, 2.48], [7.94, 1.73, 0.84], [2.06, 5.31, 8.62], [4.65, 3.24, 5.65], [2.66, 1.25, 1.5], [0.07, 1.81, 4.77], [3.48, 9.2, 1.59], [8.51, 0.03, 3.17], [1.29, 6.5, 3.07], [6.0, 5.31, 0.44], [6.56, 1.3, 5.2]], "Si": [[1.93, 0.91, 0.03], [5.98, 10.33, 5.49], [5.23, 8.93, 7.96], [0.34, 10.34, 7.36], [7.92, 2.14, 8.08], [10.12, 5.84, 6.2], [4.02, 7.07, 4.45], [6.16, 4.5, 7.34], [9.28, 4.12, 3.64], [3.3, 2.77, 6.41], [9.6, 10.3, 2.07]]}}, "density": {"method": "The volume that VASP's r²SCAN+rVV10 gave after the learned potential's quench.", "known_error": "It was 4% from the measured density (root mean square) in 45 oxide glasses and dense films.", "g_per_cm3": 7.87}, "thermal_conductivity": {"method": "Calculated by the harmonic theory of Allen and Feldman, in r²SCAN+rVV10 without spin, by our plane-wave PAW DFT code. That relaxed the cell's atoms again at its volume, to 0.003 eV/Å, and found its force constants by perturbation theory, at 500 eV and Γ. They were interpolated to 4×4×4 wavevectors, with the long-ranged forces of the Born charges. A mode's diffusivity sums its couplings to the others by the heat flux, and we gave that sum's delta function a Gaussian's standard deviation of 1.3 meV, which is four spacings of the lower half of the modes. The modes have Bose–Einstein statistics, and the structure is frozen at every temperature. Anharmonicity, the long free paths of sound waves, any electrons' heat and a film's interfaces are left out.", "known_error": "It usually reads low, and it failed its check on films. For about 55 bulk oxide glasses at room temperature, it gave a median 0.8 of the measured value, and 0.65 to 1.1 for eight in ten. About a quarter of those were measured as diffusivities, which we multiplied by our own heat capacities. For 19 oxide and nitride films the median was 0.8 too, but that range was 0.5 to 1.6, and it predicted the changes between one laboratory's films no better than assuming none. In–Zn and In–Ga–Zn oxides read 0.45 to 0.75, and no oxide of Hf or Zr could be checked. Other temperatures are nearly unchecked, and the cold values can be much lower still, as Si₃N₄'s was at 100 K.", "at_300_k_w_per_m_k": 0.712, "along_x_y_and_z_at_300_k_w_per_m_k": [0.737, 0.704, 0.695], "by_temperature_w_per_m_k": {"100 K": 0.358, "150 K": 0.486, "200 K": 0.583, "250 K": 0.657, "300 K": 0.712, "400 K": 0.784, "500 K": 0.827, "600 K": 0.854}}, "dielectric_response": {"method": "Perturbation theory in r²SCAN+rVV10 by our DFT code, on a shifted 2×2×2 mesh, with the ions' part from the harmonic modes at Γ. One soft mode can dominate that part in a cell.", "known_error": "These weren't themselves checked against measurements. In 356 oxide cells both constants were a median 2% above those of a method in VASP, whose static constant erred by about 25% against measured oxides. That one was 1.6 to 1.8 times too high for five of nine films with much La or Zr, and only 0.4 to 0.6 of the four highest measured constants, those of Nb₂O₅, SrTa₂O₆, LaLuO₃ and a bismuth borate.", "electronic_dielectric_constant": 4.43, "static_dielectric_constant": 17.6, "mean_born_charges_e": {"Hf": 4.85, "N": -2.83, "O": -2.37, "Si": 3.57}}, "run_times": ["r²SCAN+rVV10 relaxation, perturbation theory with a field and Allen–Feldman sums in our DFT code (98 atoms): 775 s on 16 vCPUs (AMD EPYC)."]}